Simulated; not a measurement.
{"formula": "K4B10O15(OH)4", "space_group": "C2/c", "property": "spin–orbit splittings at the band edges", "method": {"name": "r²SCAN with spin–orbit coupling", "program": "dft", "known_error": "In our tests on 11 semiconductors with no atom heavier than tellurium, r²SCAN's split-off energies were typically 5% under the measured ones (in Carrier and Wei, arXiv:cond-mat/0403409), while its gaps are usually too narrow, and its spin splittings have had only one test against measurement (Sakano et al., arXiv:1205.3005)."}, "notes": ["The bands, and so the gap, were made self-consistent with spin–orbit coupling, with no atom moved.", "The crystal has an inversion, which with time reversal keeps every level twofold, so no band's spins are split.", "Coordinates of k are in the reciprocal axes of the conventional cell.", "The remaining notes are on the crystal's structure and ground state.", "The gap in r²SCAN is typically 20 to 30% too narrow, by our tests."], "values": {"r²SCAN_gap_without_the_coupling_eV": 5.84, "r²SCAN_gap_with_the_coupling_eV": 5.84, "valence_top_at": "zone-boundary point k = (1, 0, 0)", "conduction_bottom_at": "Γ", "valence_spin_splitting_meV": 0, "valence_spin_splitting_coefficient_α_eV_Å": 0, "conduction_spin_splitting_meV": 0, "conduction_spin_splitting_coefficient_α_eV_Å": 0}, "structure": {"cell": {"a": 18.021, "b": 6.852, "c": 13.239, "beta": 95.19}, "sites": [["K", "8f", 0.0611, 0.1333, 0.4326], ["K", "8f", 0.2162, 0.3907, 0.347], ["H", "8f", 0.0625, 0.3428, 0.2239], ["H", "8f", 0.1684, 0.0912, 0.8451], ["B", "8f", 0.036, 0.34, 0.83], ["B", "8f", 0.0828, 0.1569, 0.6879], ["B", "8f", 0.109, 0.3909, 0.9977], ["B", "8f", 0.1303, 0.1645, 0.1453], ["B", "8f", 0.2259, 0.4038, 0.0993], ["O", "4e", 0, 0.5392, 0.25], ["O", "8f", 0.019, 0.2063, 0.6299], ["O", "8f", 0.0731, 0.4598, 0.9104], ["O", "8f", 0.0887, 0.2327, 0.0495], ["O", "8f", 0.0939, 0.2267, 0.233], ["O", "8f", 0.0957, 0.2191, 0.7866], ["O", "8f", 0.136, 0.0474, 0.6455], ["O", "8f", 0.1739, 0.4949, 0.0317], ["O", "8f", 0.2049, 0.0123, 0.8883], ["O", "8f", 0.2089, 0.2414, 0.1503]], "relaxed_in": "r²SCAN", "starting_structure": "a measured one from the Crystallography Open Database"}, "ground_state": {"method": "r²SCAN", "program": "dft", "energy_above_hull_meV_per_atom": 0, "magnetic_order": "none"}, "notes_on_the_results": {"notes": ["Without the coupling, neither edge is a threefold level that lies clear of the other bands, so no split-off energy is given."]}, "run_times": {"this_property": ["r²SCAN+SOC single point with band energies (74 atoms, 15 k-points, with a search for the band edges over many further k-points): 52 s on 16 vCPUs (AMD EPYC)."]}}